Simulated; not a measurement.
{"formula": "Sr3La", "space_group": "P-6m2", "property": "electric field gradients and quadrupole couplings", "method": {"name": "r²SCAN", "program": "dft", "known_error": "In our tests on 74 crystals, none a known magnet or with a U, 83 quadrupole couplings lay typically 10% from the measured ones, but small ones can be far off, and in four salts with nearly degenerate d orbitals Fe's Mössbauer splittings were mostly 1.6 to 3 times too large."}, "notes": ["The gradients are for atoms at rest. Vzz is the tensor's principal value of largest size. A coupling is the size of eQVzz/h, for the isotope's tabulated quadrupole moment Q (Stone, IAEA, INDC(NDS)-0833, 2021). A site's number counts its element's sites in the structure's order.", "The remaining notes are on the crystal's structure and ground state.", "r²SCAN can give a metal moments that are too large, or that the real one lacks, and can choose the wrong order."], "caution": "Some of these results are doubtful; see the notes after them.", "structure": {"cell": {"a": 4.149, "c": 13.704}, "sites": [["Sr", "1a", 0, 0, 0], ["Sr", "2h", "1/3", "2/3", 0.2627], ["La", "1b", 0, 0, 0.5]], "relaxed_in": "r²SCAN", "starting_structure": "a calculated one from the Alexandria database"}, "values": {"sites": {"Sr1": {"Vzz_1e21_V_per_m2": 1.21, "asymmetry": 0.0, "isotope": "87Sr", "quadrupole_coupling_size_MHz": 8.92, "highest_NQR_line_MHz": 1.49}, "Sr2": {"Vzz_1e21_V_per_m2": -0.68, "asymmetry": 0.0, "isotope": "87Sr", "quadrupole_coupling_size_MHz": 4.99, "highest_NQR_line_MHz": 0.832}, "La": {"Vzz_1e21_V_per_m2": 2.15, "asymmetry": 0.0, "Vzz_axis": "along c", "isotope": "139La", "quadrupole_coupling_size_MHz": 10.7, "highest_NQR_line_MHz": 2.3}}}, "ground_state": {"method": "r²SCAN", "program": "dft", "energy_above_hull_meV_per_atom": 47, "magnetic_order": "ferromagnetic", "kind_of_order_is_decided_in_this_method": false}, "notes_on_the_results": {"notes": ["At Sr1 and Sr2, a coarser mesh of k-points may change the gradient by up to a quarter, or by 0.04 × 10²¹ V/m² where it is small.", "The gradients are those of the magnetic state, whose order, uneven filling of the orbitals or slight distortion can give a site a gradient or an asymmetry that the structure's symmetry forbids. Where it makes a site's atoms differ, the largest is given. Vzz runs from −0.30 to +1.21 at Sr1 and from −0.68 to +0.30 at Sr2. An NQR line leaves out the hyperfine field of that order, which would split it.", "The remaining notes are on the crystal's structure and ground state.", "The magnetic order is undecided, since an order that lay near or below parallel spins in rougher runs has no final run on this structure.", "A distortion to a lower symmetry shifts atoms by up to 0.04 Å, which is averaged out in the structure that is given."]}, "run_times": {"this_property": ["r²SCAN single point with electric field gradients, with its SCF unconverged, 2 runs (16 atoms, 450 k-points, spin-polarised): 16 to 25 min each on 16 vCPUs (Intel Xeon).", "r²SCAN single point with electric field gradients (16 atoms, 450 k-points, spin-polarised): 16 min on 32 vCPUs (Intel Xeon).", "r²SCAN single point with electric field gradients (16 atoms, 144 k-points, spin-polarised): 17 min on 16 vCPUs (Intel Xeon).", "Together these used 24 vCPU-hours."]}}